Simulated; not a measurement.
{"formula": "CdPdF6", "space_group": "R-3", "property": "point defect", "of": {"defect": "F vacancy"}, "method": {"name": "DD-RSH-CAM supercell at one k-point, with the atoms held where r²SCAN left them after a search in PBEsol, and corrected for its size, with a higher spin's energy counted from its closed shell's by a second code", "program": "VASP 6.6.1, with our DFT code for the band gap and the permittivities, our DFT code for the energy of a higher spin against its closed shell, and pydefect 0.10.1 for the correction", "known_error": "Seven anion vacancies' levels were 0.2 eV from measured ones on average. None of those checks against measurement had a state whose energy was counted from its closed shell's by a second code, as one is here."}, "notes": ["Charges from +1 to −1 were calculated, in a supercell of 64 atoms whose images lie 10.2 Å apart. There, at one mean-value k-point, away from Γ, VASP relaxed seven defect structures with PBEsol, and then, with r²SCAN, the best at each charge that the defect held. A relaxation stops, often at its first step in the second functional, once it is predicted to gain under 4 meV more in the first or 8 meV in the second, and that gain is counted. One that runs out of steps may have up to 50 meV left. The size correction (after Kumagai and Oba) uses a static permittivity of 5.4 to 6.2 by axis.", "VASP then ran DD-RSH-CAM on three of the defect's structures and on the perfect cell, with the atoms held. Those are the states that were stable in r²SCAN or might become so, and the hybrid hasn't tested any other charge. The valence-band top is the perfect cell's highest level, moved by r²SCAN's step from its k-point to the true top, and the gap of 7.3 eV is DD-RSH-CAM's by our DFT code. DD-RSH-CAM's share of exact exchange falls from 100% at short range to 32% at long range, which is the inverse of the crystal's electronic permittivity, and is half way between at 0.4 Å. Where a band edge is made of d levels whose shell isn't full, DD-RSH-CAM's gap can be far too wide: by 1 to 3 eV in the monoxides from MnO to NiO (Liu et al., 2020, J. Phys.: Condens. Matter 32, 015502). In our tests it is 0.7 eV too wide in TiO₂, whose shell is empty, and in LiCoO₂, whose cobalt has no moment, it is 6.5 eV where HSE06 gives 4.2.", "The remaining notes are on the crystal's structure and ground state.", "In our tests on compounds of Rh, Ir, Pd, Pt or Au with oxygen or a halogen, the gap in r²SCAN was typically 30 to 50% narrower than HSE06's, which may itself be too wide."], "caution": "Some of these results are doubtful; see the notes after them.", "structure": {"cell": {"a": 5.085, "c": 14.476}, "sites": [["Cd", "3a", 0, 0, 0], ["Pd", "3b", 0, 0, 0.5], ["F", "18f", 0.0217, 0.3673, 0.0892]], "relaxed_in": "r²SCAN", "starting_structure": "a calculated one from the Materials Project"}, "values": {"host_band_gap_eV": 7.28, "stable_charges": [1, 0, -1], "transition_levels": [{"charges": "+1/0", "above_valence_band_eV": 2.97, "below_conduction_band_eV": 4.31}, {"charges": "0/-1", "above_valence_band_eV": 5.48, "below_conduction_band_eV": 1.79}]}, "ground_state": {"method": "r²SCAN", "program": "our DFT code", "energy_above_hull_meV_per_atom": 0, "magnetic_order": "none"}, "notes_on_the_results": {"notes": ["As the Fermi level rises through the gap, the defect's charge goes from +1 to 0, then −1. (+1/0) lies 2.97 eV above the valence-band top and 4.31 eV below the conduction-band bottom. (0/−1) lies 5.48 eV above the valence-band top and 1.79 eV below the conduction-band bottom.", "Counting from the valence-band top, the study from r²SCAN's energies, in HSE06's gap of 4.1 eV, has (+1/0) at 1.56 eV; (0/−1) at 3.68 eV. That puts (+1/0) 2.52 eV and (0/−1) 0.41 eV below HSE06's conduction-band bottom.", "At a charge of +1, its nearest Pd (at first 1.92 Å away) moves about 0.1 Å outwards, and its nearest Cd (at first 2.23 Å away) moves about 0.35 Å outwards. At a charge of 0, with one unpaired electron and 77% of the atoms' spin on one Pd, its nearest Pd (at first 1.92 Å away) moves by under 0.05 Å on average, and its nearest Cd (at first 2.23 Å away) moves about 0.3 Å outwards. At a charge of −1, with two unpaired electrons and 76% of the atoms' spin on two Pd, its nearest Pd (at first 1.92 Å away) moves about 0.05 Å inwards, and its nearest Cd (at first 2.23 Å away) moves about 0.25 Å outwards.", "Where a closed shell's last filled and first empty orbitals lay close in energy and were at least partly localised, our DFT code relaxed it in r²SCAN both without spin and as a triplet. For the charge of +1, where they lay 0.49 eV apart, the triplet lies 0.34 eV higher than the closed shell. For the charge of −1, where they lay 0.75 eV apart, the triplet lies 0.45 eV higher than the closed shell once the spread carriers have moved with the band edges (0.06 eV lower before). So the spin at −1 is unsure in r²SCAN. Our DFT code then ran DD-RSH-CAM on both spins, each held at its own structure in r²SCAN. The higher spin's energy is VASP's for the closed shell plus our DFT code's difference, and its atoms' spins are our DFT code's, by Hirshfeld's partition. In DD-RSH-CAM the triplet at +1 is 0.88 eV higher than the closed shell. In DD-RSH-CAM the triplet at −1 is 0.88 eV lower than the closed shell, and takes its place. At the closed shell's structure instead, the triplet lies 1.23 eV higher than the closed shell. No state with opposed spins and no net moment was sought.", "At a charge of +1, DD-RSH-CAM leaves a force of 1.7 eV/Å, net of any in the perfect cell, on an atom, so that state might gain up to some tenths of an eV by relaxing.", "Each charge's spin was chosen at a k-point that splits degenerate levels, and in PBEsol unless another came close there or a triplet was run as above, so a higher one may be the true one.", "In the study in r²SCAN, the last electron at a charge of −1 is bound hardly more deeply, if at all, than one that traps itself in the perfect crystal, which gains 0.93 eV with its self-interaction avoided. So it may belong or pass to the host, and that charge may not be stable."]}, "run_times": {"this_property": ["Our DFT code, r²SCAN DFPT permittivity and Born charges with their ground state (8 atoms, 162 k-points, further k-points of its own for the field's response): 9 s on 16 vCPUs (AMD EPYC).", "Our DFT code, RPA@r²SCAN dielectric matrix at one q-point with its ground state (8 atoms, 4 k-points, 970 empty bands, 150 eV screening cutoff): 15 s on 16 vCPUs (Intel Xeon).", "Our DFT code, DD-RSH-CAM single point (8 atoms, 98 k-points): 29 s on 16 vCPUs (Intel Xeon).", "Our DFT code, DD-RSH-CAM's screened stand-in single point with band energies (8 atoms, 98 k-points, bands at 1 k-point): 37 s on 16 vCPUs (Intel Xeon).", "Our DFT code, r²SCAN single point (8 atoms, 98 k-points): 5 s on 4 vCPUs (Intel Xeon).", "Our DFT code, HSE06 single point with band energies (8 atoms, 98 k-points, bands at 1 k-point): 40 s on 16 vCPUs (Intel Xeon).", "Our DFT code, r²SCAN single point with band energies (8 atoms, 196 k-points, bands at 4 k-points): 10 s on 4 vCPUs (Intel Xeon).", "Our DFT code, r²SCAN DFPT Γ-point phonons, permittivity and Born charges with their ground state (8 atoms, 162 k-points, further k-points of its own for the field's response): 20 s on 16 vCPUs (Intel Xeon).", "pydefect, finite-size charge corrections, 13 runs: 1 to 4 s each on 4 vCPUs, summing to 30 s.", "Our DFT code, r²SCAN relaxation of a supercell's atoms, to compare its spins, 4 runs (63 atoms, 1 k-point): from 77 s (3 steps) to 26 min (spin-polarised, 14 steps) on 4 vCPUs (Intel Xeon), summing to 34 min.", "Our DFT code, DD-RSH-CAM single point of a supercell, to compare its spins, 5 runs (63 atoms, 1 k-point): from 2.8 min to 32 min (spin-polarised) on 4 vCPUs (Intel Xeon), summing to 74 min.", "Its runs, timed or not, include those on the perfect crystal, and the semilocal search for the defect's structures."]}}